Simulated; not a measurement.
{"formula": "Sr10Al2ClF25", "space_group": "Fd-3m", "property": "Bader charges", "method": {"name": "r²SCAN, with Bader's analysis of the density", "program": "our DFT code", "known_error": "In our tests on over 100 crystals, our DFT code's and VASP's mean charges of an element differed by 0.01 e in the median, and by about 0.3 e at most, in perchlorates, where our DFT code's match a calculation with all the electrons."}, "notes": ["A Bader charge is not an oxidation state: in a salt it's usually smaller, and in an alloy it also counts how the atoms share the space.", "Our own script averages the atoms' charges, and gives any maximum of the density on a bond between two like atoms of a non-metal or metalloid to those atoms.", "The remaining notes are on the crystal's structure and ground state.", "The gap of a halide in r²SCAN is typically 25 to 35% too narrow, by our tests."], "structure": {"origin_choice": 2, "cell": {"a": 16.38}, "sites": [["Sr", "32e", 0.2104, 0.2104, 0.2104], ["Sr", "48f", 0.4303, 0.125, 0.125], ["Al", "16c", 0, 0, 0], ["Cl", "8b", 0.375, 0.375, 0.375], ["F", "8a", 0.125, 0.125, 0.125], ["F", "96g", 0.0219, 0.0219, 0.3573], ["F", "96g", 0.0723, 0.0723, 0.9625]], "relaxed_in": "r²SCAN", "starting_structure": "a measured one from the Crystallography Open Database"}, "values": {"mean_charges_e": {"Sr": 1.73, "Al": 2.63, "Cl": -0.83, "F": -0.87}, "mean_basin_volumes_Å3": {"Sr": 16.2, "Al": 2.9, "Cl": 31.2, "F": 13.9}}, "ground_state": {"method": "r²SCAN", "program": "our DFT code", "energy_above_hull_meV_per_atom": 0, "magnetic_order": "none"}, "run_times": {"this_property": ["Our DFT code, r²SCAN single point with Bader charges (76 atoms, 4×4×4 k-mesh): 47 s on 16 vCPUs (Intel Xeon)."]}}